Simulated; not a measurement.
{"material": "TiRu on GaAs(110)", "family": "metallic compounds on III–V and II–VI semiconductors", "design": {"semiconductor": "GaAs", "face": "(110)", "contact": "TiRu"}, "name": "TiRu on GaAs(110)", "semiconductor": "GaAs", "semiconductor_face": "(110)", "contact": "TiRu", "contact_structure": "relaxed from COD 1537946", "contact_space_group": "Pm-3m", "spin": "none, so any magnetic order is left out", "terminating_element": null, "segregated_element": null, "method": "Periodic cells of alternating semiconductor and contact, each with two interfaces and its own orientation of the contact, which takes the strain. The learned potential PET-MAD chose each cell's endings and arrangement. Our DFT code then relaxed all but the semiconductor's middle in r²SCAN (PAW, 480 eV). A barrier joins r²SCAN's Fermi level to the bulk's HSE06 band edges through the electrostatic potential in that middle, with spin–orbit coupling in the valence edge. It and the interface energy are means of the cell's two interfaces. The interface energy is against the bulk semiconductor and the strained contact, whose strain energy is the learned potential's, at the chemical potentials given, which are in the middle of any range that is left free, and against the pure element for any added atoms. That with no reservoir has each cell at the potentials that favour it least, of those that the two crystals allow. A relaxation has settled once its forces are under 0.12 eV/Å and the next step promises under 0.03 eV, or once they are under 0.35 eV/Å and two steps have gained under 0.03 eV.", "check_against_measurements": {"summary": "This method failed its comparison with measurements on such contacts. Against 47 published barriers of cleanly laid contacts on III–V crystals, nearly all pure metals and two on an antimony-covered face, it was 0.30 eV off (root mean square), and 0.19 eV too low on average. The difference between two contacts on one crystal was 0.22 eV off, which is worse than the 0.17 eV of predicting none, though the difference between two semiconductors under one metal did beat that. These compounds, the ordered alloys and interface energies are unchecked. So these values are this method's, and aren't known to be a real contact's.", "properties": {}}, "notes": ["arsenic's chemical potential is against its layers as r²SCAN relaxed them, which lie much further apart than in grey arsenic", "every interface is clean and at 0 K; the search lets the outer 3 to 4 Å of each crystal mix, which for a reactive metal can take up most or all of the contact, as that may be only 11 Å thick", "the search is short and can miss the lowest arrangement, and the barriers have no image lowering or band bending", "the k-mesh is shifted to leave out the zone's centre, so states at a band's very edge aren't sampled; a negative barrier means that the Fermi level lies in the band, and its size is rough", "VASP supplied the band edges' small steps from the k-mesh to the true extrema, and the spin–orbit shift"], "caution": "Some of these results are doubtful; see the notes after them.", "electron_barrier_eV": 0.4, "hole_barrier_eV": 0.82, "hse06_band_gap_eV": 1.23, "interface_energy_J_per_m2": 1.13, "interface_energy_with_no_reservoir_J_per_m2": 1.7, "values_are": "means over the cells", "cells_without_a_result": 0, "barrier_standard_error_eV": 0.12, "barrier_standard_error_is": "from the difference between a cell's two interfaces", "chemical_potentials_against_the_elements_eV": {"Ga": -0.45, "As": -0.45, "Ti": -0.85, "Ru": -0.85}, "cells": [{"contact_face": "(100)", "contact_strains_percent": [6.8, 0.7], "area_angstrom2": 91.0, "formula": "As55Ga49Ru36Ti44", "electron_barrier_eV": 0.3, "hole_barrier_eV": 0.92, "interface_energy_J_per_m2": 0.95, "rough_electron_barriers_at_the_semiconductors_upper_and_lower_faces_from_the_field_in_its_middle_eV": [0.45, 0.16], "k_mesh": [4, 2, 1], "largest_force_eV_per_angstrom": 0.063, "relaxation_settled": true, "thickest_mixed_layer_angstrom": 0.2, "contact_atoms": 80, "contact_atoms_over_3.6_angstrom_from_the_semiconductors": 50, "structure_from_the_learned_potential": {"lattice_angstrom": [[4.01, 5.671, 0.0], [-12.029, 5.671, 0.0], [2.153, -2.796, 39.24]], "species": ["Ti", "Ti", "Ti", "Ti", "Ti", "Ti", "Ti", "Ti", "Ti", "Ru", "Ru", "Ru", "Ru", "Ru", "Ru", "Ru", "Ru", "Ru", "Ga", "Ti", "Ti", "Ti", "Ti", "Ti", "Ti", "Ti", "Ti", "As", "As", "As", "As", "As", "As", "As", "Ga", "Ga", "Ga", "Ga", "Ga", "Ga", "Ga", "Ga", "As", "As", "As", "As", "Ga", "As", "Ga", "As", "Ga", "As", "Ga", "As", "Ga", "As", "Ga", "As", "Ga", "As", "Ga", "As", "Ga", "As", "Ga", "As", "Ga", "As", "Ga", "As", "Ga", "As", "Ga", "As", "Ga", "As", "Ga", "As", "Ga", "As", "Ga", "As", "Ga", "As", "Ga", "As", "Ga", "As", "Ga", "As", "Ga", "As", "Ga", "As", "Ga", "As", "Ga", "As", "Ga", "As", "Ga", "As", "As", "As", "As", "As", "Ga", "Ga", "Ga", "Ga", "Ga", "Ga", "Ga", "Ga", "As", "As", "As", "As", "Ga", "Ga", "Ga", "As", "Ga", "As", "As", "As", "As", "As", "As", "As", "Ti", "Ti", "Ti", "Ti", "Ti", "Ti", "Ti", "Ti", "Ti", "Ru", "Ru", "Ru", "Ru", "Ru", "Ru", "Ru", "Ru", "Ru", "Ti", "Ti", "Ti", "Ti", "Ti", "Ti", "Ti", "Ti", "Ti", "Ru", "Ru", "Ru", "Ru", "Ru", "Ru", "Ru", "Ru", "Ru", "Ti", "Ti", "Ti", "Ti", "Ti", "Ti", "Ti", "Ti", "Ti", "Ru", "Ru", "Ru", "Ru", "Ru", "Ru", "Ru", "Ru", "Ru"], "cartesian_positions_angstrom": [[-0.425, 1.11, -15.596], [0.035, 4.281, -15.578], [-2.632, 8.066, -15.567], [0.494, 7.44, -15.579], [-8.892, 9.297, -15.571], [-3.066, 4.918, -15.569], [-9.329, 6.146, -15.566], [-5.77, 8.67, -15.554], [-6.19, 5.538, -15.535], [-1.25, 6.213, -14.084], [1.296, 2.326, -14.078], [-7.149, 10.553, -14.059], [1.846, 5.54, -14.054], [-1.751, 3.008, -14.048], [-7.984, 4.272, -14.028], [-4.805, 3.68, -14.026], [-7.6, 7.379, -13.996], [-4.374, 6.786, -13.993], [0.026, 4.292, -12.63], [-2.536, 8.029, -12.492], [-2.741, 5.031, -12.52], [-9.269, 9.094, -12.508], [-5.861, 8.51, -12.486], [-0.493, 1.174, -12.522], [-9.368, 6.091, -12.49], [0.604, 7.289, -12.48], [-6.072, 5.586, -12.42], [-7.342, 10.294, -11.547], [-4.57, 3.66, -11.457], [-7.989, 4.135, -11.462], [-2.068, 6.811, -10.215], [-9.912, 7.529, -10.187], [-2.057, 1.442, -10.173], [-5.954, 7.205, -10.141], [0.02, 5.352, -10.232], [-4.135, 5.584, -9.84], [-8.008, 5.96, -9.776], [-11.915, 6.073, -9.708], [-2.054, 8.343, -8.118], [-2.021, 2.797, -8.067], [-5.971, 8.537, -8.011], [-9.982, 8.622, -7.962], [-0.018, 4.237, -8.05], [-7.982, 4.254, -8.017], [-7.946, 10.002, -7.996], [-4.083, 4.116, -7.946], [-8.019, 5.671, -6.015], [-6.015, 7.088, -6.015], [-4.01, 5.671, -6.015], [-2.005, 7.088, -6.015], [0.0, 0.0, -6.015], [-10.024, 7.088, -6.015], [0.0, 5.671, -6.015], [-2.005, 1.418, -6.015], [-6.015, 8.506, -4.01], [-8.019, 4.253, -4.01], [-6.015, 2.835, -4.01], [-4.01, 4.253, -4.01], [2.005, 2.835, -4.01], [-8.019, 9.924, -4.01], [-2.005, 2.835, -4.01], [0.0, 4.253, -4.01], [-8.019, 5.671, -2.005], [-6.015, 7.088, -2.005], [-4.01, 5.671, -2.005], [-2.005, 7.088, -2.005], [-12.029, 5.671, -2.005], [-10.024, 7.088, -2.005], [0.0, 5.671, -2.005], [-2.005, 1.418, -2.005], [-6.015, 8.506, 0.0], [-8.019, 4.253, 0.0], [-6.015, 2.835, 0.0], [-4.01, 4.253, 0.0], [2.005, 2.835, 0.0], [-8.019, 9.924, 0.0], [-2.005, 2.835, 0.0], [0.0, 4.253, 0.0], [-8.019, 5.671, 2.005], [-6.015, 7.088, 2.005], [-4.01, 5.671, 2.005], [-2.005, 7.088, 2.005], [0.0, 0.0, 2.005], [-10.024, 7.088, 2.005], [0.0, 5.671, 2.005], [-2.005, 1.418, 2.005], [-6.015, 8.506, 4.01], [-8.019, 4.253, 4.01], [-6.015, 2.835, 4.01], [-4.01, 4.253, 4.01], [-10.024, 8.506, 4.01], [-8.019, 9.924, 4.01], [-2.005, 2.835, 4.01], [0.0, 4.253, 4.01], [-8.019, 5.671, 6.015], [-6.015, 7.088, 6.015], [-4.01, 5.671, 6.015], [-2.005, 7.088, 6.015], [0.0, 0.0, 6.015], [-10.024, 7.088, 6.015], [0.0, 5.671, 6.015], [-2.005, 1.418, 6.015], [-8.005, 9.898, 7.954], [-0.056, 4.21, 8.048], [-8.003, 4.305, 8.092], [-4.002, 4.28, 8.088], [-10.028, 8.536, 7.99], [-2.001, 8.545, 7.985], [-5.988, 8.508, 7.994], [-2.037, 2.762, 8.041], [-7.854, 11.105, 10.052], [-4.035, 5.81, 10.057], [-0.07, 5.578, 10.077], [-7.927, 5.83, 10.076], [2.033, 6.834, 9.977], [-10.026, 7.092, 9.99], [-1.995, 7.157, 10.024], [-5.99, 7.314, 10.119], [-6.624, 9.442, 11.53], [-2.194, 2.755, 11.762], [-6.053, 3.193, 11.802], [-3.962, 4.394, 12.145], [-10.456, 8.124, 12.146], [-0.217, 4.1, 12.2], [-7.867, 4.822, 12.416], [-8.155, 8.321, 13.345], [-11.492, 5.973, 13.357], [-5.068, 7.536, 13.469], [-1.863, 7.006, 13.47], [1.401, 6.57, 13.476], [-6.04, 9.738, 14.252], [-4.01, 2.822, 14.446], [-6.951, 6.272, 14.471], [-0.752, 2.322, 14.488], [-3.731, 5.724, 14.496], [-3.189, 8.955, 14.495], [2.648, 4.637, 14.522], [-0.474, 5.251, 14.537], [-9.829, 7.154, 14.762], [-2.253, 3.997, 16.03], [-5.425, 4.566, 16.041], [-8.024, 8.427, 16.04], [-11.636, 5.905, 16.054], [-1.826, 7.137, 16.062], [1.325, 6.572, 16.061], [-4.954, 7.718, 16.072], [0.889, 3.405, 16.078], [-8.523, 5.22, 16.103], [-6.26, 9.655, 17.539], [-4.044, 2.742, 17.568], [-3.618, 5.873, 17.576], [-6.716, 6.495, 17.576], [-3.161, 9.01, 17.583], [-0.918, 2.13, 17.581], [-0.487, 5.272, 17.596], [2.639, 4.643, 17.591], [-9.822, 7.156, 17.658], [-8.499, 5.243, 19.109], [-4.938, 7.766, 19.101], [-5.383, 4.615, 19.103], [-11.617, 5.887, 19.084], [-8.047, 8.408, 19.078], [1.303, 6.523, 19.097], [0.858, 3.377, 19.106], [-1.818, 7.141, 19.1], [-2.263, 3.997, 19.101], [-6.266, 9.661, 20.606], [-6.718, 6.507, 20.625], [-3.152, 9.025, 20.63], [2.634, 4.63, 20.621], [-9.836, 7.145, 20.636], [-0.488, 5.262, 20.633], [-0.926, 2.112, 20.628], [-3.604, 5.882, 20.633], [-4.045, 2.734, 20.636], [-8.503, 5.252, 22.144], [-4.943, 7.764, 22.157], [-5.384, 4.619, 22.17], [-11.618, 5.891, 22.143], [-8.058, 8.402, 22.138], [1.305, 6.523, 22.165], [0.857, 3.369, 22.142], [-1.819, 7.141, 22.168], [-2.262, 3.996, 22.172]]}, "structure_relaxed_in_r2scan": {"lattice_angstrom": [[4.01, 5.671, 0.0], [-12.029, 5.671, 0.0], [2.163, -2.785, 39.143]], "species": ["Ti", "Ti", "Ti", "Ti", "Ti", "Ti", "Ti", "Ti", "Ti", "Ru", "Ru", "Ru", "Ru", "Ru", "Ru", "Ru", "Ru", "Ru", "Ga", "Ti", "Ti", "Ti", "Ti", "Ti", "Ti", "Ti", "Ti", "As", "As", "As", "As", "As", "As", "As", "Ga", "Ga", "Ga", "Ga", "Ga", "Ga", "Ga", "Ga", "As", "As", "As", "As", "Ga", "As", "Ga", "As", "Ga", "As", "Ga", "As", "Ga", "As", "Ga", "As", "Ga", "As", "Ga", "As", "Ga", "As", "Ga", "As", "Ga", "As", "Ga", "As", "Ga", "As", "Ga", "As", "Ga", "As", "Ga", "As", "Ga", "As", "Ga", "As", "Ga", "As", "Ga", "As", "Ga", "As", "Ga", "As", "Ga", "As", "Ga", "As", "Ga", "As", "Ga", "As", "Ga", "As", "Ga", "As", "As", "As", "As", "As", "Ga", "Ga", "Ga", "Ga", "Ga", "Ga", "Ga", "Ga", "As", "As", "As", "As", "Ga", "Ga", "Ga", "As", "Ga", "As", "As", "As", "As", "As", "As", "As", "Ti", "Ti", "Ti", "Ti", "Ti", "Ti", "Ti", "Ti", "Ti", "Ru", "Ru", "Ru", "Ru", "Ru", "Ru", "Ru", "Ru", "Ru", "Ti", "Ti", "Ti", "Ti", "Ti", "Ti", "Ti", "Ti", "Ti", "Ru", "Ru", "Ru", "Ru", "Ru", "Ru", "Ru", "Ru", "Ru", "Ti", "Ti", "Ti", "Ti", "Ti", "Ti", "Ti", "Ti", "Ti", "Ru", "Ru", "Ru", "Ru", "Ru", "Ru", "Ru", "Ru", "Ru"], "cartesian_positions_angstrom": [[-0.424, 1.099, -15.603], [0.036, 4.296, -15.524], [-2.644, 8.101, -15.54], [0.484, 7.468, -15.572], [-8.883, 9.284, -15.556], [-3.074, 4.945, -15.56], [-9.326, 6.131, -15.546], [-5.773, 8.68, -15.51], [-6.19, 5.54, -15.514], [-1.24, 6.251, -14.076], [1.264, 2.303, -14.09], [-7.177, 10.546, -14.078], [1.839, 5.564, -14.042], [-1.742, 2.998, -14.036], [-7.974, 4.283, -14.039], [-4.773, 3.708, -14.032], [-7.609, 7.371, -13.998], [-4.371, 6.799, -13.994], [0.037, 4.292, -12.615], [-2.505, 8.027, -12.478], [-2.737, 5.041, -12.576], [-9.282, 9.033, -12.54], [-5.848, 8.477, -12.481], [-0.526, 1.153, -12.535], [-9.375, 6.071, -12.496], [0.64, 7.361, -12.493], [-6.1, 5.611, -12.443], [-7.384, 10.282, -11.577], [-4.546, 3.687, -11.463], [-7.988, 4.128, -11.475], [-2.087, 6.821, -10.17], [-9.918, 7.529, -10.189], [-2.08, 1.424, -10.171], [-5.978, 7.213, -10.122], [-0.007, 5.35, -10.24], [-4.16, 5.597, -9.848], [-8.026, 5.955, -9.787], [-11.912, 6.071, -9.725], [-2.055, 8.346, -8.125], [-2.021, 2.794, -8.087], [-5.973, 8.537, -8.014], [-9.976, 8.62, -7.969], [-0.018, 4.239, -8.038], [-7.983, 4.263, -8.009], [-7.944, 10.006, -7.996], [-4.081, 4.129, -7.942], [-8.019, 5.671, -6.015], [-6.015, 7.088, -6.015], [-4.01, 5.671, -6.015], [-2.005, 7.088, -6.015], [0.0, 0.0, -6.015], [-10.024, 7.088, -6.015], [0.0, 5.671, -6.015], [-2.005, 1.418, -6.015], [-6.015, 8.506, -4.01], [-8.019, 4.253, -4.01], [-6.015, 2.835, -4.01], [-4.01, 4.253, -4.01], [2.005, 2.835, -4.01], [-8.019, 9.924, -4.01], [-2.005, 2.835, -4.01], [0.0, 4.253, -4.01], [-8.019, 5.671, -2.005], [-6.015, 7.088, -2.005], [-4.01, 5.671, -2.005], [-2.005, 7.088, -2.005], [-12.029, 5.671, -2.005], [-10.024, 7.088, -2.005], [0.0, 5.671, -2.005], [-2.005, 1.418, -2.005], [-6.015, 8.506, 0.0], [-8.019, 4.253, 0.0], [-6.015, 2.835, 0.0], [-4.01, 4.253, 0.0], [2.005, 2.835, 0.0], [-8.019, 9.924, 0.0], [-2.005, 2.835, 0.0], [0.0, 4.253, 0.0], [-8.019, 5.671, 2.005], [-6.015, 7.088, 2.005], [-4.01, 5.671, 2.005], [-2.005, 7.088, 2.005], [0.0, 0.0, 2.005], [-10.024, 7.088, 2.005], [0.0, 5.671, 2.005], [-2.005, 1.418, 2.005], [-6.015, 8.506, 4.01], [-8.019, 4.253, 4.01], [-6.015, 2.835, 4.01], [-4.01, 4.253, 4.01], [-10.024, 8.506, 4.01], [-8.019, 9.924, 4.01], [-2.005, 2.835, 4.01], [0.0, 4.253, 4.01], [-8.019, 5.671, 6.015], [-6.015, 7.088, 6.015], [-4.01, 5.671, 6.015], [-2.005, 7.088, 6.015], [0.0, 0.0, 6.015], [-10.024, 7.088, 6.015], [0.0, 5.671, 6.015], [-2.005, 1.418, 6.015], [-8.019, 9.907, 7.948], [-0.054, 4.203, 8.029], [-8.016, 4.3, 8.082], [-3.999, 4.289, 8.079], [-10.024, 8.519, 8.015], [-2.005, 8.551, 7.99], [-6.006, 8.51, 7.992], [-2.042, 2.758, 8.051], [-7.888, 11.047, 10.125], [-4.042, 5.821, 10.061], [-0.081, 5.564, 10.075], [-7.934, 5.807, 10.106], [2.03, 6.825, 9.962], [-10.048, 7.056, 9.991], [-1.993, 7.167, 10.023], [-6.011, 7.309, 10.11], [-6.63, 9.397, 11.598], [-2.209, 2.746, 11.748], [-6.044, 3.212, 11.806], [-3.951, 4.4, 12.132], [-10.46, 8.135, 12.136], [-0.232, 4.086, 12.174], [-7.807, 4.861, 12.479], [-8.208, 8.29, 13.302], [-11.447, 5.992, 13.315], [-5.06, 7.562, 13.436], [-1.852, 7.034, 13.499], [1.421, 6.571, 13.475], [-6.053, 9.725, 14.218], [-4.004, 2.838, 14.498], [-6.887, 6.319, 14.546], [-0.785, 2.328, 14.552], [-3.729, 5.724, 14.516], [-3.2, 9.007, 14.5], [2.678, 4.671, 14.579], [-0.467, 5.241, 14.543], [-9.832, 7.146, 14.811], [-2.243, 4.017, 16.045], [-5.408, 4.598, 16.055], [-8.034, 8.446, 16.049], [-11.633, 5.938, 16.059], [-1.815, 7.167, 16.078], [1.344, 6.607, 16.07], [-4.96, 7.739, 16.064], [0.883, 3.445, 16.09], [-8.509, 5.248, 16.102], [-6.263, 9.664, 17.489], [-4.038, 2.761, 17.57], [-3.605, 5.905, 17.564], [-6.704, 6.524, 17.571], [-3.152, 9.023, 17.565], [-0.923, 2.153, 17.592], [-0.486, 5.309, 17.58], [2.644, 4.672, 17.59], [-9.828, 7.176, 17.668], [-8.503, 5.261, 19.077], [-4.938, 7.782, 19.07], [-5.382, 4.635, 19.081], [-11.619, 5.91, 19.065], [-8.038, 8.426, 19.054], [1.308, 6.551, 19.076], [0.862, 3.402, 19.085], [-1.816, 7.164, 19.078], [-2.261, 4.023, 19.082], [-6.27, 9.67, 20.543], [-6.72, 6.514, 20.58], [-3.155, 9.037, 20.582], [2.648, 4.655, 20.579], [-9.831, 7.162, 20.604], [-0.477, 5.279, 20.588], [-0.917, 2.136, 20.588], [-3.604, 5.892, 20.597], [-4.04, 2.758, 20.596], [-8.506, 5.259, 22.074], [-4.942, 7.776, 22.086], [-5.382, 4.634, 22.108], [-11.609, 5.914, 22.082], [-8.052, 8.417, 22.073], [1.31, 6.548, 22.102], [0.871, 3.4, 22.082], [-1.816, 7.161, 22.107], [-2.256, 4.021, 22.109]]}}, {"contact_face": "(100)", "contact_strains_percent": [3.4, -2.5], "area_angstrom2": 113.7, "formula": "As65Ga61Ru60Ti59", "electron_barrier_eV": 0.59, "hole_barrier_eV": 0.63, "interface_energy_J_per_m2": 1.27, "rough_electron_barriers_at_the_semiconductors_upper_and_lower_faces_from_the_field_in_its_middle_eV": [0.91, 0.28], "depth_of_the_deepest_atom_whose_bonding_differs_from_the_bulks_angstrom": 3.8, "k_mesh": [4, 2, 1], "largest_force_eV_per_angstrom": 0.076, "relaxation_settled": true, "thickest_mixed_layer_angstrom": 0.5, "contact_atoms": 119, "contact_atoms_over_3.6_angstrom_from_the_semiconductors": 74, "structure_from_the_learned_potential": {"lattice_angstrom": [[-8.019, 5.671, 0.0], [-4.01, -11.341, 0.0], [2.048, 5.604, 40.133]], "species": ["Ti", "Ti", "Ti", "Ti", "Ti", "Ti", "Ti", "Ti", "Ti", "Ti", "Ti", "Ti", "Ru", "Ru", "Ru", "Ru", "Ru", "Ru", "Ru", "Ru", "Ru", "Ru", "Ru", "Ru", "Ga", "Ti", "As", "Ti", "Ti", "Ti", "Ti", "Ti", "Ti", "Ti", "Ti", "Ti", "As", "As", "As", "As", "As", "As", "As", "As", "As", "Ga", "Ga", "Ga", "Ga", "Ga", "Ga", "Ga", "Ga", "Ga", "As", "Ga", "As", "As", "As", "As", "Ga", "As", "Ga", "As", "Ga", "As", "Ga", "As", "Ga", "As", "Ga", "As", "Ga", "As", "Ga", "As", "Ga", "As", "Ga", "As", "Ga", "As", "Ga", "As", "Ga", "As", "Ga", "As", "Ga", "As", "Ga", "As", "Ga", "As", "Ga", "As", "Ga", "As", "Ga", "As", "Ga", "As", "Ga", "As", "Ga", "As", "Ga", "As", "Ga", "As", "Ga", "As", "Ga", "As", "Ga", "As", "Ga", "As", "Ga", "As", "Ga", "As", "Ga", "As", "Ga", "As", "Ga", "As", "Ga", "As", "As", "As", "As", "Ga", "As", "As", "Ga", "Ga", "Ga", "Ga", "Ga", "Ga", "Ga", "Ga", "As", "As", "As", "As", "As", "Ti", "As", "As", "Ga", "Ga", "As", "Ga", "Ga", "As", "Ga", "Ga", "As", "Ru", "Ru", "Ru", "Ru", "Ru", "Ru", "Ru", "Ru", "Ru", "Ru", "Ru", "Ru", "Ti", "Ti", "Ti", "Ti", "Ti", "Ti", "Ti", "Ti", "Ti", "Ti", "Ti", "Ti", "Ru", "Ru", "Ru", "Ru", "Ru", "Ru", "Ru", "Ru", "Ru", "Ru", "Ru", "Ru", "Ti", "Ti", "Ti", "Ti", "Ti", "Ti", "Ti", "Ti", "Ti", "Ti", "Ti", "Ti", "Ru", "Ru", "Ru", "Ru", "Ru", "Ru", "Ru", "Ru", "Ru", "Ru", "Ru", "Ru", "Ti", "Ti", "Ti", "Ti", "Ti", "Ti", "Ti", "Ti", "Ti", "Ti", "Ti", "Ti", "Ru", "Ru", "Ru", "Ru", "Ru", "Ru", "Ru", "Ru", "Ru", "Ru", "Ru", "Ru"], "cartesian_positions_angstrom": [[-9.999, -1.606, -15.741], [-8.004, 4.067, -15.721], [-2.986, -0.653, -15.714], [-5.001, 3.133, -15.699], [-8.98, 1.222, -15.7], [-5.978, 0.288, -15.692], [-11.039, -4.426, -15.693], [-6.028, -9.147, -15.673], [-5.015, -6.316, -15.686], [-6.963, -2.56, -15.678], [-8.029, -5.366, -15.67], [-3.938, -3.509, -15.665], [-6.991, 2.157, -14.199], [-5.976, -4.448, -14.185], [-0.966, 0.276, -14.153], [-1.906, -2.584, -14.168], [-4.051, 1.283, -14.159], [-9.033, -3.494, -14.159], [-2.934, -5.407, -14.166], [-10.066, -6.332, -14.153], [-4.05, -8.216, -14.155], [-7.944, -0.658, -14.154], [-4.952, -1.633, -14.141], [-7.103, -7.235, -14.106], [-2.949, -0.585, -12.885], [-10.046, -1.61, -12.766], [-7.963, 4.119, -12.588], [-6.073, -9.266, -12.53], [-5.298, 3.12, -12.563], [-5.164, -6.182, -12.578], [-8.828, 1.452, -12.556], [-5.888, 0.285, -12.553], [-6.7, -2.779, -12.525], [-11.022, -4.581, -12.535], [-3.635, -3.733, -12.437], [-8.179, -5.141, -12.458], [-8.022, -0.904, -11.601], [-4.007, -8.175, -11.548], [-7.253, -7.316, -11.5], [-4.621, -1.668, -11.426], [-6.209, -4.151, -10.224], [-5.92, 1.784, -10.181], [-9.916, -4.472, -10.176], [-2.095, -3.948, -10.136], [-1.993, 1.194, -10.086], [-3.974, -5.648, -10.202], [-8.015, 5.408, -10.151], [-4.117, 0.135, -9.755], [-7.996, 0.528, -9.684], [-7.946, -5.766, -9.66], [-10.03, -2.852, -8.127], [-5.884, -8.644, -8.094], [-6.096, -2.854, -8.058], [-2.045, -2.768, -7.984], [-3.996, -7.059, -8.127], [-5.989, 2.88, -7.951], [-8.046, -1.343, -8.054], [-8.004, 4.227, -8.022], [-4.107, -1.45, -7.938], [-7.903, -7.246, -7.844], [-4.01, 0.0, -6.015], [-6.015, -4.253, -6.015], [-8.019, -5.671, -6.015], [-6.015, 1.418, -6.015], [-4.01, -11.341, -6.015], [-2.005, -4.253, -6.015], [-4.01, -5.671, -6.015], [-2.005, 1.418, -6.015], [-8.019, 0.0, -6.015], [-10.024, -4.253, -6.015], [-6.015, -8.506, -4.01], [-4.01, -1.418, -4.01], [-6.015, -2.835, -4.01], [-8.019, -7.088, -4.01], [-10.024, -2.835, -4.01], [-8.019, 4.253, -4.01], [-2.005, -2.835, -4.01], [-4.01, -7.088, -4.01], [-6.015, 2.835, -4.01], [-8.019, -1.418, -4.01], [-4.01, -5.671, -2.005], [-2.005, 1.418, -2.005], [-4.01, 0.0, -2.005], [-6.015, -4.253, -2.005], [-8.019, 0.0, -2.005], [-10.024, -4.253, -2.005], [0.0, 0.0, -2.005], [-2.005, -4.253, -2.005], [-8.019, -5.671, -2.005], [-6.015, 1.418, -2.005], [-2.005, -2.835, 0.0], [-4.01, -7.088, 0.0], [-6.015, -8.506, 0.0], [-4.01, -1.418, 0.0], [-6.015, 2.835, 0.0], [-8.019, -1.418, 0.0], [-10.024, -2.835, 0.0], [-8.019, 4.253, 0.0], [-6.015, -2.835, 0.0], [-8.019, -7.088, 0.0], [0.0, 0.0, 2.005], [-2.005, -4.253, 2.005], [-4.01, -5.671, 2.005], [-6.015, -9.924, 2.005], [-8.019, -5.671, 2.005], [-6.015, 1.418, 2.005], [-8.019, 0.0, 2.005], [-10.024, -4.253, 2.005], [-4.01, 0.0, 2.005], [-6.015, -4.253, 2.005], [-10.024, -2.835, 4.01], [-8.019, 4.253, 4.01], [-2.005, -2.835, 4.01], [-4.01, -7.088, 4.01], [-6.015, -2.835, 4.01], [-8.019, -7.088, 4.01], [-6.015, 2.835, 4.01], [-8.019, -1.418, 4.01], [-6.015, -8.506, 4.01], [-4.01, -1.418, 4.01], [-8.019, 0.0, 6.015], [-10.024, -4.253, 6.015], [0.0, 0.0, 6.015], [-2.005, -4.253, 6.015], [-4.01, 0.0, 6.015], [-6.015, -4.253, 6.015], [-8.019, -5.671, 6.015], [-6.015, 1.418, 6.015], [-4.01, -5.671, 6.015], [-2.005, 1.418, 6.015], [-8.029, 4.057, 7.915], [-4.007, -1.418, 7.983], [-4.03, -7.05, 8.023], [-6.171, -2.617, 7.864], [-7.987, -7.076, 8.087], [-8.058, -1.155, 8.192], [-9.938, -2.692, 7.969], [-5.976, -8.48, 7.982], [-2.066, -2.908, 8.019], [-5.966, 2.764, 8.054], [-7.944, 5.39, 9.867], [-3.699, 0.088, 9.86], [-7.994, -5.374, 9.885], [-4.23, -5.584, 9.945], [-10.163, -4.328, 9.885], [-1.703, 1.4, 9.919], [-6.086, -3.823, 9.981], [-2.273, -4.11, 10.143], [-5.554, 1.614, 10.248], [-3.949, -3.6, 12.055], [-3.236, -0.833, 12.198], [-7.887, 4.13, 12.206], [-6.791, -2.691, 12.243], [-6.148, 0.237, 12.26], [-4.85, -6.372, 12.284], [-9.047, 1.194, 12.249], [-4.869, 2.93, 12.256], [-9.881, -1.679, 12.275], [-10.89, -4.37, 12.277], [-5.902, -9.268, 12.281], [-8.0, -5.527, 12.372], [-2.018, -2.513, 13.668], [-9.924, -6.418, 13.666], [-6.913, -7.353, 13.678], [-8.001, -0.727, 13.681], [-7.078, 2.205, 13.7], [-3.905, -8.217, 13.717], [-4.977, -1.69, 13.718], [-2.984, -5.421, 13.724], [-8.862, -3.578, 13.722], [-3.884, 1.072, 13.735], [-0.852, 0.193, 13.726], [-5.919, -4.589, 13.748], [-4.953, 3.041, 15.17], [-5.96, 0.241, 15.181], [-8.957, 1.186, 15.182], [-10.951, -4.518, 15.189], [-2.942, -0.717, 15.206], [-9.948, -1.667, 15.211], [-5.943, -9.248, 15.208], [-6.964, -2.612, 15.21], [-3.955, -3.542, 15.223], [-7.972, 4.008, 15.218], [-4.936, -6.404, 15.245], [-7.932, -5.475, 15.251], [-9.954, -6.401, 16.735], [-7.956, -0.719, 16.74], [-6.947, -7.353, 16.745], [-6.952, 2.11, 16.746], [-4.963, -1.664, 16.758], [-8.948, -3.561, 16.75], [-3.934, -8.291, 16.752], [-1.939, -2.609, 16.753], [-2.935, -5.446, 16.762], [-3.952, 1.168, 16.756], [-0.938, 0.227, 16.759], [-5.954, -4.508, 16.772], [-3.948, -3.558, 18.303], [-8.959, 1.167, 18.284], [-5.951, 0.221, 18.282], [-4.942, -6.397, 18.303], [-9.959, -1.668, 18.289], [-6.954, -2.613, 18.293], [-5.947, -9.234, 18.294], [-10.957, -4.506, 18.284], [-7.951, -5.453, 18.302], [-2.948, -0.723, 18.294], [-7.956, 4.002, 18.293], [-4.946, 3.052, 18.282], [-4.951, -1.668, 19.839], [-1.943, -2.614, 19.834], [-6.952, 2.111, 19.822], [-5.95, -4.505, 19.836], [-2.944, -5.448, 19.835], [-7.958, -0.722, 19.824], [-6.949, -7.344, 19.836], [-3.941, -8.288, 19.828], [-8.955, -3.562, 19.823], [-3.946, 1.165, 19.828], [-0.937, 0.22, 19.828], [-9.957, -6.398, 19.828], [-3.953, -3.555, 21.371], [-8.96, 1.169, 21.359], [-5.951, 0.224, 21.365], [-4.946, -6.396, 21.362], [-9.96, -1.668, 21.35], [-6.959, -2.61, 21.36], [-5.949, -9.234, 21.367], [-10.957, -4.509, 21.353], [-7.95, -5.452, 21.362], [-2.946, -0.721, 21.367], [-7.954, 4.0, 21.353], [-4.946, 3.052, 21.364], [-4.965, -1.661, 22.923], [-1.958, -2.612, 22.914], [-6.956, 2.113, 22.896], [-5.951, -4.504, 22.904], [-2.954, -5.445, 22.913], [-7.97, -0.716, 22.9], [-6.934, -7.349, 22.918], [-3.938, -8.284, 22.901], [-8.956, -3.558, 22.884], [-3.941, 1.167, 22.894], [-0.93, 0.217, 22.894], [-9.942, -6.402, 22.903]]}, "structure_relaxed_in_r2scan": {"lattice_angstrom": [[-8.019, 5.671, 0.0], [-4.01, -11.341, 0.0], [2.035, 5.612, 40.096]], "species": ["Ti", "Ti", "Ti", "Ti", "Ti", "Ti", "Ti", "Ti", "Ti", "Ti", "Ti", "Ti", "Ru", "Ru", "Ru", "Ru", "Ru", "Ru", "Ru", "Ru", "Ru", "Ru", "Ru", "Ru", "Ga", "Ti", "As", "Ti", "Ti", "Ti", "Ti", "Ti", "Ti", "Ti", "Ti", "Ti", "As", "As", "As", "As", "As", "As", "As", "As", "As", "Ga", "Ga", "Ga", "Ga", "Ga", "Ga", "Ga", "Ga", "Ga", "As", "Ga", "As", "As", "As", "As", "Ga", "As", "Ga", "As", "Ga", "As", "Ga", "As", "Ga", "As", "Ga", "As", "Ga", "As", "Ga", "As", "Ga", "As", "Ga", "As", "Ga", "As", "Ga", "As", "Ga", "As", "Ga", "As", "Ga", "As", "Ga", "As", "Ga", "As", "Ga", "As", "Ga", "As", "Ga", "As", "Ga", "As", "Ga", "As", "Ga", "As", "Ga", "As", "Ga", "As", "Ga", "As", "Ga", "As", "Ga", "As", "Ga", "As", "Ga", "As", "Ga", "As", "Ga", "As", "Ga", "As", "Ga", "As", "Ga", "As", "As", "As", "As", "Ga", "As", "As", "Ga", "Ga", "Ga", "Ga", "Ga", "Ga", "Ga", "Ga", "As", "As", "As", "As", "As", "Ti", "As", "As", "Ga", "Ga", "As", "Ga", "Ga", "As", "Ga", "Ga", "As", "Ru", "Ru", "Ru", "Ru", "Ru", "Ru", "Ru", "Ru", "Ru", "Ru", "Ru", "Ru", "Ti", "Ti", "Ti", "Ti", "Ti", "Ti", "Ti", "Ti", "Ti", "Ti", "Ti", "Ti", "Ru", "Ru", "Ru", "Ru", "Ru", "Ru", "Ru", "Ru", "Ru", "Ru", "Ru", "Ru", "Ti", "Ti", "Ti", "Ti", "Ti", "Ti", "Ti", "Ti", "Ti", "Ti", "Ti", "Ti", "Ru", "Ru", "Ru", "Ru", "Ru", "Ru", "Ru", "Ru", "Ru", "Ru", "Ru", "Ru", "Ti", "Ti", "Ti", "Ti", "Ti", "Ti", "Ti", "Ti", "Ti", "Ti", "Ti", "Ti", "Ru", "Ru", "Ru", "Ru", "Ru", "Ru", "Ru", "Ru", "Ru", "Ru", "Ru", "Ru"], "cartesian_positions_angstrom": [[-9.982, -1.616, -15.746], [-7.975, 4.056, -15.696], [-2.97, -0.667, -15.695], [-4.973, 3.13, -15.699], [-8.968, 1.208, -15.705], [-5.975, 0.27, -15.694], [-11.003, -4.439, -15.707], [-6.0, -9.156, -15.672], [-4.991, -6.33, -15.686], [-6.951, -2.567, -15.66], [-7.988, -5.38, -15.672], [-3.943, -3.514, -15.653], [-6.987, 2.149, -14.186], [-5.954, -4.46, -14.148], [-0.936, 0.24, -14.138], [-1.88, -2.59, -14.149], [-4.061, 1.27, -14.155], [-8.991, -3.506, -14.158], [-2.916, -5.41, -14.17], [-10.012, -6.34, -14.151], [-4.016, -8.249, -14.185], [-7.947, -0.673, -14.174], [-4.941, -1.63, -14.135], [-7.078, -7.262, -14.127], [-2.932, -0.604, -12.891], [-10.039, -1.632, -12.804], [-7.975, 4.097, -12.612], [-6.025, -9.307, -12.548], [-5.278, 3.097, -12.596], [-5.108, -6.274, -12.638], [-8.91, 1.411, -12.583], [-5.905, 0.279, -12.592], [-6.689, -2.768, -12.507], [-10.963, -4.575, -12.582], [-3.689, -3.763, -12.413], [-8.152, -5.199, -12.507], [-8.045, -0.901, -11.608], [-3.971, -8.224, -11.544], [-7.231, -7.362, -11.497], [-4.602, -1.645, -11.424], [-6.223, -4.11, -10.18], [-5.931, 1.778, -10.173], [-9.935, -4.57, -10.163], [-2.107, -3.922, -10.152], [-2.012, 1.178, -10.066], [-4.028, -5.571, -10.228], [-8.043, 5.379, -10.12], [-4.154, 0.138, -9.73], [-8.024, 0.528, -9.683], [-7.907, -5.777, -9.663], [-10.044, -2.871, -8.161], [-5.87, -8.64, -8.101], [-6.134, -2.842, -8.055], [-2.062, -2.778, -7.993], [-3.999, -7.03, -8.158], [-5.981, 2.876, -7.954], [-8.072, -1.326, -8.041], [-8.012, 4.203, -7.994], [-4.12, -1.457, -7.92], [-7.899, -7.255, -7.836], [-4.01, 0.0, -6.015], [-6.015, -4.253, -6.015], [-8.019, -5.671, -6.015], [-6.015, 1.418, -6.015], [-4.01, -11.341, -6.015], [-2.005, -4.253, -6.015], [-4.01, -5.671, -6.015], [-2.005, 1.418, -6.015], [-8.019, 0.0, -6.015], [-10.024, -4.253, -6.015], [-6.015, -8.506, -4.01], [-4.01, -1.418, -4.01], [-6.015, -2.835, -4.01], [-8.019, -7.088, -4.01], [-10.024, -2.835, -4.01], [-8.019, 4.253, -4.01], [-2.005, -2.835, -4.01], [-4.01, -7.088, -4.01], [-6.015, 2.835, -4.01], [-8.019, -1.418, -4.01], [-4.01, -5.671, -2.005], [-2.005, 1.418, -2.005], [-4.01, 0.0, -2.005], [-6.015, -4.253, -2.005], [-8.019, 0.0, -2.005], [-10.024, -4.253, -2.005], [0.0, 0.0, -2.005], [-2.005, -4.253, -2.005], [-8.019, -5.671, -2.005], [-6.015, 1.418, -2.005], [-2.005, -2.835, 0.0], [-4.01, -7.088, 0.0], [-6.015, -8.506, 0.0], [-4.01, -1.418, 0.0], [-6.015, 2.835, 0.0], [-8.019, -1.418, 0.0], [-10.024, -2.835, 0.0], [-8.019, 4.253, 0.0], [-6.015, -2.835, 0.0], [-8.019, -7.088, 0.0], [0.0, 0.0, 2.005], [-2.005, -4.253, 2.005], [-4.01, -5.671, 2.005], [-6.015, -9.924, 2.005], [-8.019, -5.671, 2.005], [-6.015, 1.418, 2.005], [-8.019, 0.0, 2.005], [-10.024, -4.253, 2.005], [-4.01, 0.0, 2.005], [-6.015, -4.253, 2.005], [-10.024, -2.835, 4.01], [-8.019, 4.253, 4.01], [-2.005, -2.835, 4.01], [-4.01, -7.088, 4.01], [-6.015, -2.835, 4.01], [-8.019, -7.088, 4.01], [-6.015, 2.835, 4.01], [-8.019, -1.418, 4.01], [-6.015, -8.506, 4.01], [-4.01, -1.418, 4.01], [-8.019, 0.0, 6.015], [-10.024, -4.253, 6.015], [0.0, 0.0, 6.015], [-2.005, -4.253, 6.015], [-4.01, 0.0, 6.015], [-6.015, -4.253, 6.015], [-8.019, -5.671, 6.015], [-6.015, 1.418, 6.015], [-4.01, -5.671, 6.015], [-2.005, 1.418, 6.015], [-8.033, 4.046, 7.895], [-4.008, -1.403, 7.982], [-4.029, -7.057, 8.002], [-6.161, -2.605, 7.87], [-7.998, -7.062, 8.094], [-8.053, -1.143, 8.187], [-9.934, -2.689, 7.986], [-5.992, -8.466, 7.976], [-2.08, -2.903, 8.036], [-5.96, 2.755, 8.066], [-7.949, 5.402, 9.835], [-3.692, 0.098, 9.869], [-7.978, -5.353, 9.896], [-4.228, -5.586, 9.919], [-10.163, -4.323, 9.893], [-1.706, 1.428, 9.914], [-6.07, -3.81, 9.976], [-2.22, -4.184, 10.129], [-5.574, 1.606, 10.282], [-3.904, -3.629, 12.062], [-3.181, -0.863, 12.203], [-7.807, 4.127, 12.148], [-6.781, -2.672, 12.235], [-6.154, 0.199, 12.292], [-4.845, -6.351, 12.271], [-9.056, 1.168, 12.267], [-4.83, 2.932, 12.26], [-9.876, -1.662, 12.235], [-10.896, -4.354, 12.277], [-5.889, -9.246, 12.268], [-7.994, -5.504, 12.38], [-2.024, -2.552, 13.708], [-9.941, -6.422, 13.666], [-6.909, -7.355, 13.681], [-8.02, -0.734, 13.694], [-7.084, 2.208, 13.704], [-3.911, -8.214, 13.72], [-4.944, -1.701, 13.728], [-2.984, -5.444, 13.752], [-8.877, -3.558, 13.729], [-3.871, 1.054, 13.744], [-0.883, 0.147, 13.696], [-5.923, -4.593, 13.754], [-4.955, 3.032, 15.18], [-5.95, 0.236, 15.195], [-8.957, 1.169, 15.209], [-10.948, -4.527, 15.202], [-2.926, -0.734, 15.225], [-9.956, -1.68, 15.226], [-5.938, -9.256, 15.212], [-6.959, -2.615, 15.222], [-3.949, -3.553, 15.263], [-7.979, 3.99, 15.215], [-4.943, -6.409, 15.254], [-7.93, -5.472, 15.245], [-9.954, -6.407, 16.753], [-7.955, -0.728, 16.763], [-6.947, -7.355, 16.768], [-6.944, 2.102, 16.757], [-4.955, -1.667, 16.775], [-8.952, -3.568, 16.772], [-3.934, -8.3, 16.772], [-1.932, -2.621, 16.778], [-2.938, -5.457, 16.787], [-3.949, 1.165, 16.767], [-0.937, 0.219, 16.767], [-5.956, -4.509, 16.791], [-3.944, -3.563, 18.308], [-8.954, 1.164, 18.287], [-5.951, 0.221, 18.281], [-4.943, -6.401, 18.3], [-9.956, -1.675, 18.291], [-6.951, -2.616, 18.29], [-5.941, -9.237, 18.288], [-10.954, -4.511, 18.282], [-7.953, -5.456, 18.296], [-2.946, -0.724, 18.291], [-7.947, 3.997, 18.279], [-4.938, 3.048, 18.278], [-4.948, -1.67, 19.828], [-1.94, -2.617, 19.822], [-6.947, 2.108, 19.811], [-5.947, -4.507, 19.83], [-2.94, -5.451, 19.829], [-7.952, -0.725, 19.818], [-6.949, -7.346, 19.827], [-3.94, -8.292, 19.822], [-8.952, -3.565, 19.82], [-3.942, 1.165, 19.817], [-0.933, 0.217, 19.814], [-9.954, -6.4, 19.816], [-3.949, -3.559, 21.361], [-8.955, 1.164, 21.346], [-5.945, 0.221, 21.354], [-4.941, -6.399, 21.356], [-9.96, -1.67, 21.346], [-6.954, -2.616, 21.348], [-5.948, -9.235, 21.36], [-10.958, -4.51, 21.344], [-7.946, -5.455, 21.351], [-2.94, -0.726, 21.352], [-7.952, 3.996, 21.329], [-4.942, 3.051, 21.353], [-4.951, -1.666, 22.896], [-1.949, -2.617, 22.885], [-6.946, 2.108, 22.871], [-5.947, -4.506, 22.884], [-2.945, -5.446, 22.884], [-7.956, -0.723, 22.874], [-6.939, -7.349, 22.898], [-3.938, -8.285, 22.876], [-8.953, -3.562, 22.868], [-3.936, 1.164, 22.876], [-0.93, 0.219, 22.872], [-9.945, -6.404, 22.881]]}}, {"contact_face": "(111)", "contact_strains_percent": [6.8, 4.6], "area_angstrom2": 90.9, "formula": "As54Ga48Ru34Ti40", "electron_barrier_eV": 0.31, "hole_barrier_eV": 0.92, "interface_energy_J_per_m2": 1.16, "k_mesh": [4, 2, 1], "largest_force_eV_per_angstrom": 0.071, "relaxation_settled": true, "thickest_mixed_layer_angstrom": 1.2, "contact_atoms": 74, "contact_atoms_over_3.6_angstrom_from_the_semiconductors": 43, "structure_from_the_learned_potential": {"lattice_angstrom": [[-8.019, 0.0, 0.0], [-4.01, -11.341, 0.0], [-2.662, 1.12, 37.881]], "species": ["Ru", "Ru", "Ru", "Ru", "Ru", "Ti", "Ti", "Ti", "Ti", "Ti", "Ru", "Ru", "Ru", "Ru", "Ru", "As", "Ti", "Ti", "Ti", "Ti", "As", "As", "Ti", "As", "Ga", "Ga", "As", "As", "As", "Ga", "As", "As", "Ga", "Ga", "Ga", "Ga", "Ga", "Ga", "Ga", "As", "As", "As", "As", "Ga", "As", "Ga", "As", "Ga", "As", "Ga", "As", "Ga", "As", "Ga", "As", "Ga", "As", "Ga", "As", "Ga", "As", "Ga", "As", "Ga", "As", "Ga", "As", "Ga", "As", "Ga", "As", "Ga", "As", "Ga", "As", "Ga", "As", "Ga", "As", "Ga", "As", "Ga", "As", "Ga", "As", "Ga", "As", "Ga", "As", "Ga", "As", "Ga", "As", "Ga", "As", "Ga", "As", "Ga", "As", "As", "As", "As", "As", "Ga", "Ga", "Ga", "Ga", "Ga", "Ga", "As", "Ga", "Ga", "As", "As", "As", "As", "Ga", "Ga", "As", "As", "As", "Ti", "Ti", "Ti", "Ti", "Ti", "As", "Ru", "Ru", "Ru", "Ru", "Ti", "Ti", "Ti", "Ti", "Ti", "Ru", "Ru", "Ru", "Ru", "Ru", "Ti", "Ti", "Ti", "Ti", "Ti", "Ru", "Ru", "Ru", "Ru", "Ru", "Ti", "Ti", "Ti", "Ti", "Ti", "Ru", "Ru", "Ru", "Ru", "Ru", "Ti", "Ti", "Ti", "Ti", "Ti", "Ru", "Ru", "Ru", "Ru", "Ru", "Ti", "Ti", "Ti", "Ti", "Ti"], "cartesian_positions_angstrom": [[-5.937, -10.073, -15.8], [-1.972, -3.249, -15.542], [-5.95, -1.015, -15.594], [-9.989, -7.812, -15.55], [-5.947, -5.58, -15.504], [-11.331, -10.069, -14.865], [-3.274, -1.072, -14.723], [-7.314, -7.819, -14.705], [-7.294, -3.217, -14.657], [-3.23, -5.586, -14.565], [-8.562, -10.069, -14.151], [-0.657, -0.857, -14.081], [-4.594, -3.349, -13.965], [-4.687, -8.016, -13.994], [-8.626, -5.368, -13.939], [-6.225, -10.269, -13.406], [-5.909, -5.552, -13.094], [-5.875, -0.53, -13.124], [-1.864, -3.295, -12.886], [-9.914, -8.379, -12.912], [-3.669, -6.669, -12.123], [-3.801, -1.707, -12.091], [-4.125, -10.184, -12.079], [-8.067, -6.82, -11.992], [-6.003, -3.071, -11.887], [-6.006, -8.134, -11.828], [-8.015, -1.631, -11.854], [-10.029, -9.805, -10.383], [-2.0, -4.137, -10.198], [-4.059, -0.014, -10.186], [-6.03, -9.864, -10.029], [-6.018, -4.359, -9.859], [-3.91, -5.605, -9.904], [-8.133, -5.61, -9.857], [-7.949, -0.072, -9.84], [-10.028, -8.589, -8.095], [-2.043, -2.878, -8.093], [-5.954, -2.805, -7.971], [-6.002, -8.487, -7.979], [-3.99, -1.358, -8.084], [-3.974, -7.13, -8.02], [-8.047, -7.142, -7.99], [-8.019, -1.482, -7.937], [-8.019, -5.671, -6.015], [-10.024, -9.924, -6.015], [-4.01, -5.671, -6.015], [-6.015, -9.924, -6.015], [-4.01, 0.0, -6.015], [-6.015, -4.253, -6.015], [0.0, 0.0, -6.015], [-2.005, -4.253, -6.015], [-6.015, -2.835, -4.01], [-8.019, -7.088, -4.01], [-2.005, -2.835, -4.01], [-4.01, -7.088, -4.01], [-6.015, -8.506, -4.01], [-4.01, -1.418, -4.01], [-10.024, -8.506, -4.01], [-8.019, -1.418, -4.01], [-4.01, 0.0, -2.005], [-6.015, -4.253, -2.005], [0.0, 0.0, -2.005], [-2.005, -4.253, -2.005], [-4.01, -5.671, -2.005], [-6.015, -9.924, -2.005], [-8.019, -5.671, -2.005], [-10.024, -9.924, -2.005], [-6.015, -8.506, 0.0], [-4.01, -1.418, 0.0], [-10.024, -8.506, 0.0], [-8.019, -1.418, 0.0], [-2.005, -2.835, 0.0], [-4.01, -7.088, 0.0], [-6.015, -2.835, 0.0], [-8.019, -7.088, 0.0], [-4.01, -5.671, 2.005], [-6.015, -9.924, 2.005], [-8.019, -5.671, 2.005], [-10.024, -9.924, 2.005], [0.0, 0.0, 2.005], [-2.005, -4.253, 2.005], [-4.01, 0.0, 2.005], [-6.015, -4.253, 2.005], [-2.005, -2.835, 4.01], [-4.01, -7.088, 4.01], [-6.015, -2.835, 4.01], [-8.019, -7.088, 4.01], [-10.024, -8.506, 4.01], [-8.019, -1.418, 4.01], [-6.015, -8.506, 4.01], [-4.01, -1.418, 4.01], [0.0, 0.0, 6.015], [-2.005, -4.253, 6.015], [-4.01, 0.0, 6.015], [-6.015, -4.253, 6.015], [-8.019, -5.671, 6.015], [-10.024, -9.924, 6.015], [-4.01, -5.671, 6.015], [-6.015, -9.924, 6.015], [-3.98, -1.479, 7.981], [-8.065, -1.488, 7.999], [-8.011, -7.05, 8.012], [-4.015, -7.046, 8.05], [-10.027, -8.44, 7.954], [-6.022, -2.824, 8.002], [-6.009, -8.496, 8.054], [-2.02, -2.947, 8.107], [-3.864, 0.07, 9.822], [-0.106, 0.07, 9.838], [-10.008, -10.058, 9.814], [-8.126, -5.604, 9.983], [-3.909, -5.666, 10.087], [-5.997, -4.244, 10.098], [-6.002, -9.781, 10.13], [-2.012, -4.116, 10.381], [-8.014, -7.328, 11.753], [-5.986, -2.416, 11.798], [-10.012, -8.721, 11.803], [-3.874, -1.171, 11.927], [-4.183, -7.36, 11.999], [-8.398, -0.991, 12.042], [-6.148, -8.954, 12.754], [-6.569, -4.756, 12.839], [-6.128, 0.122, 12.927], [-2.048, -2.751, 12.943], [-10.112, -6.156, 13.111], [-4.098, -4.418, 13.55], [-7.353, -11.026, 13.822], [-3.397, -9.027, 13.846], [-7.373, -2.36, 13.866], [-7.384, -6.654, 14.0], [-0.739, 0.114, 14.443], [-4.72, -2.108, 14.519], [-4.748, -6.757, 14.546], [-8.726, -8.944, 14.538], [-8.63, -4.415, 14.791], [-6.053, 0.084, 15.361], [-5.992, -8.94, 15.435], [-1.967, -2.134, 15.439], [-10.024, -6.726, 15.483], [-5.995, -4.445, 15.464], [-3.352, -8.987, 16.282], [-7.333, -6.736, 16.428], [-3.317, -4.422, 16.167], [-7.332, -2.131, 16.325], [-3.323, 0.129, 16.248], [-4.647, -6.678, 17.15], [-8.669, -4.425, 17.227], [-4.644, -2.16, 17.091], [-0.645, 0.104, 17.133], [-8.672, -8.994, 17.106], [-5.976, 0.101, 18.001], [-5.957, -8.991, 17.985], [-10.036, -6.673, 18.018], [-5.953, -4.416, 18.029], [-1.996, -2.168, 18.001], [-3.298, -8.96, 18.835], [-7.313, -6.688, 18.882], [-3.309, -4.411, 18.83], [-7.306, -2.169, 18.874], [-3.299, 0.077, 18.828], [-4.642, -2.171, 19.732], [-0.608, 0.079, 19.683], [-8.632, -8.96, 19.635], [-4.635, -6.671, 19.725], [-8.656, -4.417, 19.738], [-5.963, 0.088, 20.546], [-5.939, -8.968, 20.504], [-9.99, -6.661, 20.59], [-5.95, -4.422, 20.618], [-1.953, -2.182, 20.612], [-3.297, -4.394, 21.495], [-7.282, -2.195, 21.467], [-3.286, 0.088, 21.357], [-3.272, -8.963, 21.334], [-7.296, -6.674, 21.411]]}, "structure_relaxed_in_r2scan": {"lattice_angstrom": [[-8.019, 0.0, 0.0], [-4.01, -11.341, 0.0], [-2.653, 1.093, 37.795]], "species": ["Ru", "Ru", "Ru", "Ru", "Ru", "Ti", "Ti", "Ti", "Ti", "Ti", "Ru", "Ru", "Ru", "Ru", "Ru", "As", "Ti", "Ti", "Ti", "Ti", "As", "As", "Ti", "As", "Ga", "Ga", "As", "As", "As", "Ga", "As", "As", "Ga", "Ga", "Ga", "Ga", "Ga", "Ga", "Ga", "As", "As", "As", "As", "Ga", "As", "Ga", "As", "Ga", "As", "Ga", "As", "Ga", "As", "Ga", "As", "Ga", "As", "Ga", "As", "Ga", "As", "Ga", "As", "Ga", "As", "Ga", "As", "Ga", "As", "Ga", "As", "Ga", "As", "Ga", "As", "Ga", "As", "Ga", "As", "Ga", "As", "Ga", "As", "Ga", "As", "Ga", "As", "Ga", "As", "Ga", "As", "Ga", "As", "Ga", "As", "Ga", "As", "Ga", "As", "As", "As", "As", "As", "Ga", "Ga", "Ga", "Ga", "Ga", "Ga", "As", "Ga", "Ga", "As", "As", "As", "As", "Ga", "Ga", "As", "As", "As", "Ti", "Ti", "Ti", "Ti", "Ti", "As", "Ru", "Ru", "Ru", "Ru", "Ti", "Ti", "Ti", "Ti", "Ti", "Ru", "Ru", "Ru", "Ru", "Ru", "Ti", "Ti", "Ti", "Ti", "Ti", "Ru", "Ru", "Ru", "Ru", "Ru", "Ti", "Ti", "Ti", "Ti", "Ti", "Ru", "Ru", "Ru", "Ru", "Ru", "Ti", "Ti", "Ti", "Ti", "Ti", "Ru", "Ru", "Ru", "Ru", "Ru", "Ti", "Ti", "Ti", "Ti", "Ti"], "cartesian_positions_angstrom": [[-5.951, -10.063, -15.75], [-1.991, -3.233, -15.546], [-5.96, -0.983, -15.592], [-9.995, -7.816, -15.554], [-5.946, -5.563, -15.499], [-11.347, -10.095, -14.875], [-3.304, -1.062, -14.714], [-7.321, -7.813, -14.653], [-7.323, -3.198, -14.655], [-3.188, -5.541, -14.526], [-8.588, -10.049, -14.148], [-0.698, -0.84, -14.066], [-4.664, -3.393, -13.915], [-4.62, -8.161, -13.895], [-8.67, -5.269, -13.904], [-6.319, -10.356, -13.342], [-5.873, -5.513, -13.088], [-5.908, -0.493, -13.093], [-1.868, -3.277, -12.84], [-9.876, -8.442, -12.871], [-3.658, -6.646, -12.135], [-3.851, -1.738, -12.063], [-4.168, -10.03, -12.115], [-8.094, -6.788, -11.996], [-6.096, -3.041, -11.882], [-6.027, -8.052, -11.782], [-8.084, -1.599, -11.818], [-10.025, -9.788, -10.391], [-1.999, -4.131, -10.19], [-4.066, -0.01, -10.197], [-6.041, -9.855, -10.045], [-6.016, -4.348, -9.86], [-3.912, -5.616, -9.909], [-8.123, -5.6, -9.855], [-7.947, -0.03, -9.858], [-10.017, -8.607, -8.115], [-2.046, -2.869, -8.098], [-5.958, -2.795, -7.986], [-6.004, -8.488, -7.993], [-3.994, -1.349, -8.079], [-3.968, -7.132, -8.008], [-8.046, -7.142, -7.981], [-8.022, -1.464, -7.948], [-8.019, -5.671, -6.015], [-10.024, -9.924, -6.015], [-4.01, -5.671, -6.015], [-6.015, -9.924, -6.015], [-4.01, 0.0, -6.015], [-6.015, -4.253, -6.015], [0.0, 0.0, -6.015], [-2.005, -4.253, -6.015], [-6.015, -2.835, -4.01], [-8.019, -7.088, -4.01], [-2.005, -2.835, -4.01], [-4.01, -7.088, -4.01], [-6.015, -8.506, -4.01], [-4.01, -1.418, -4.01], [-10.024, -8.506, -4.01], [-8.019, -1.418, -4.01], [-4.01, 0.0, -2.005], [-6.015, -4.253, -2.005], [0.0, 0.0, -2.005], [-2.005, -4.253, -2.005], [-4.01, -5.671, -2.005], [-6.015, -9.924, -2.005], [-8.019, -5.671, -2.005], [-10.024, -9.924, -2.005], [-6.015, -8.506, 0.0], [-4.01, -1.418, 0.0], [-10.024, -8.506, 0.0], [-8.019, -1.418, 0.0], [-2.005, -2.835, 0.0], [-4.01, -7.088, 0.0], [-6.015, -2.835, 0.0], [-8.019, -7.088, 0.0], [-4.01, -5.671, 2.005], [-6.015, -9.924, 2.005], [-8.019, -5.671, 2.005], [-10.024, -9.924, 2.005], [0.0, 0.0, 2.005], [-2.005, -4.253, 2.005], [-4.01, 0.0, 2.005], [-6.015, -4.253, 2.005], [-2.005, -2.835, 4.01], [-4.01, -7.088, 4.01], [-6.015, -2.835, 4.01], [-8.019, -7.088, 4.01], [-10.024, -8.506, 4.01], [-8.019, -1.418, 4.01], [-6.015, -8.506, 4.01], [-4.01, -1.418, 4.01], [0.0, 0.0, 6.015], [-2.005, -4.253, 6.015], [-4.01, 0.0, 6.015], [-6.015, -4.253, 6.015], [-8.019, -5.671, 6.015], [-10.024, -9.924, 6.015], [-4.01, -5.671, 6.015], [-6.015, -9.924, 6.015], [-3.983, -1.469, 7.975], [-8.066, -1.481, 7.997], [-8.002, -7.047, 8.014], [-4.014, -7.053, 8.043], [-10.02, -8.442, 7.975], [-6.019, -2.818, 8.003], [-6.008, -8.507, 8.07], [-2.029, -2.942, 8.116], [-3.862, 0.066, 9.851], [-0.091, 0.055, 9.877], [-10.0, -10.05, 9.827], [-8.099, -5.567, 9.98], [-3.903, -5.681, 10.095], [-5.975, -4.215, 10.084], [-5.996, -9.78, 10.146], [-2.014, -4.116, 10.353], [-7.983, -7.284, 11.744], [-6.007, -2.366, 11.771], [-9.98, -8.664, 11.787], [-3.861, -1.176, 11.957], [-4.162, -7.372, 11.997], [-8.403, -0.982, 12.088], [-6.198, -8.931, 12.758], [-6.626, -4.753, 12.814], [-6.168, 0.152, 12.922], [-2.059, -2.837, 12.946], [-10.116, -6.126, 13.153], [-4.146, -4.431, 13.552], [-7.336, -10.932, 13.79], [-3.338, -9.075, 13.81], [-7.397, -2.484, 13.824], [-7.369, -6.668, 14.029], [-0.772, 0.149, 14.43], [-4.739, -2.084, 14.512], [-4.783, -6.74, 14.544], [-8.718, -8.95, 14.561], [-8.652, -4.44, 14.81], [-6.052, 0.085, 15.371], [-5.978, -8.932, 15.439], [-1.955, -2.18, 15.444], [-9.991, -6.684, 15.502], [-6.018, -4.448, 15.483], [-3.362, -8.965, 16.259], [-7.297, -6.74, 16.451], [-3.331, -4.421, 16.168], [-7.334, -2.109, 16.302], [-3.311, 0.119, 16.226], [-4.634, -6.682, 17.146], [-8.646, -4.434, 17.248], [-4.653, -2.157, 17.074], [-0.646, 0.117, 17.116], [-8.669, -8.996, 17.098], [-5.969, 0.101, 17.968], [-5.95, -9.002, 17.952], [-10.024, -6.677, 18.006], [-5.955, -4.409, 17.997], [-1.998, -2.169, 17.963], [-3.282, -8.962, 18.788], [-7.304, -6.692, 18.889], [-3.302, -4.413, 18.813], [-7.303, -2.164, 18.839], [-3.298, 0.079, 18.783], [-4.648, -2.19, 19.694], [-0.614, 0.061, 19.645], [-8.628, -8.963, 19.615], [-4.64, -6.665, 19.702], [-8.657, -4.417, 19.724], [-5.969, 0.086, 20.486], [-5.958, -8.986, 20.446], [-9.982, -6.672, 20.566], [-5.946, -4.422, 20.57], [-1.956, -2.176, 20.554], [-3.302, -4.426, 21.439], [-7.277, -2.19, 21.408], [-3.29, 0.064, 21.286], [-3.272, -8.973, 21.229], [-7.282, -6.659, 21.408]]}}], "notes_on_the_results": {"notes": ["in cells 1 and 3 the two interfaces together are rich in the semiconductor's anions, as the search could choose among a face's endings and add atoms; a real contact with fewer to draw on could have another barrier", "at electron barriers under 0.23 eV the Fermi level is inside r²SCAN's own conduction band, whose electrons may hold the barrier up", "the search could add or remove atoms at the chemical potentials given, as if from a reservoir, and the interface energy includes what that gained; had the two crystals been their only source, with pure elements left over, the same cells would give 1.70 J/m², or less if those elements reacted in turn", "the calculated gap is 0.2 to 0.4 eV narrower than the measured one"]}, "run_times": ["structure search with the learned potential PET-MAD, 6 runs (91 to 245 atoms): 399 to 1,053 s each on 16 vCPUs (AMD EPYC, Intel Xeon).", "r²SCAN relaxation in our DFT code, 2 runs (184 to 245 atoms): 270 to 1,088 s each on 60 vCPUs (Intel Xeon).", "r²SCAN single point in our DFT code (184 atoms): 324 s on 60 vCPUs (AMD EPYC).", "r²SCAN single point in our DFT code, 2 runs (176 to 245 atoms): 172 to 289 s each on 60 vCPUs (AMD EPYC, Intel Xeon).", "r²SCAN relaxation in our DFT code (176 atoms): 625 s on 16 vCPUs (AMD EPYC)."]}